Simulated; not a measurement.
{"formula": "PbSO3", "space_group": "Pnma", "property": "relaxed structure and formation energy", "method": {"name": "r²SCAN", "program": "dft", "known_error": "On oxides and halides in our tests, it missed measured formation enthalpies by 0.07 eV per atom and volumes by 1% on average. Its competing phases and elements may have used any of our builds. Put on one zero, their energies agreed within 0.13 meV per atom in nine of ten, but about one magnetic run in fifty ended in another state."}, "notes": ["A learned potential took the relaxation's first steps, and DFT finished it. No distortion of lower symmetry was looked for, except any that an order of spins or orbitals brings, so the crystal may be unstable against one.", "The values with spin–orbit coupling rest on a further run, with no atom moved. All the others leave it out. In our tests on four compounds of Pb, formation energies lay 0.12 eV per atom below measured enthalpies on average without the coupling, and 0.03 below with it.", "The hull is built from a list of measured and predicted phases of these elements, in the same method. Most of those were relaxed by a learned potential and then loosely by DFT, which in a few left the potential's cell as it was.", "Without spin–orbit coupling, which lowers free atoms of Tl, Pb, Bi and Po, the cohesive energy is too high.", "A label such as O1 counts that element's sites, in the structure's order.", "The formation energy is relative to fcc Pb, orthorhombic S₈ and O₂ molecules.", "The gap in r²SCAN is typically 20 to 30% too narrow, by our tests.", "With spin–orbit coupling a gap in r²SCAN is usually too narrow, so it needn't be nearer the real one than the gap without."], "structure": {"cell": {"a": 7.925, "b": 5.499, "c": 6.81}, "sites": [["Pb", "4c", 0.1863, 0.25, 0.1377], ["S", "4c", 0.0342, 0.25, 0.6484], ["O", "4c", 0.1889, 0.25, 0.5155], ["O", "8d", 0.0611, 0.0296, 0.7845]], "relaxed_in": "r²SCAN", "before_relaxation": {"source": "a calculated one from the Materials Project", "space_group": "Pnma", "cell": {"a": 8.054, "b": 5.57, "c": 6.907}, "sites": [["Pb", "4c", 0.1835, 0.25, 0.1416], ["S", "4c", 0.0349, 0.25, 0.6488], ["O", "4c", 0.1878, 0.25, 0.516], ["O", "8d", 0.0623, 0.0303, 0.7842]]}}, "values": {"formation_energy_eV_per_atom": -1.397, "energy_above_hull_meV_per_atom": 98, "cohesive_energy_eV_per_atom": 4.26, "band_gap_eV": 4.22, "gap_is_direct": true, "least_direct_gap_eV": 4.22, "density_g_per_cm3": 6.43, "volume_Å3_per_atom": 14.84, "magnetic_order": "none", "formation_energy_with_spin_orbit_eV_per_atom": -1.325, "band_gap_with_spin_orbit_eV": 3.59, "least_direct_gap_with_spin_orbit_eV": 3.59, "dimensions_of_bonding": 3, "is_polar": false, "nearest_neighbours_Å": {"S–O": 1.52, "Pb–O": 2.55}, "neighbours": {"Pb": "9 O at 2.55 to 3.04 Å and 1 S at 3.38 Å [5 more S at 3.53 to 3.57 Å]", "S": "3 O (1 at 1.52 and 2 at 1.54 Å) and 1 Pb at 3.38 Å", "O1": "1 S at 1.52 Å and 3 Pb (1 at 2.57 and 2 at 3.04 Å)", "O2": "1 S at 1.54 Å and 3 Pb (1 at 2.55, 1 at 2.72 and 1 at 2.87 Å)"}, "lowest_mixture_of_other_formulas": [{"formula": "PbSO4", "space_group": "Pnma", "share_of_atoms": 0.9, "formation_energy_eV_per_atom": -1.587}, {"formula": "PbS", "space_group": "Fm-3m", "share_of_atoms": 0.1, "formation_energy_eV_per_atom": -0.666, "structure_is_from": "the Materials Project"}], "energy_above_that_mixture_meV_per_atom": 98}, "measured": ["Measured: density 6.468 g/cm³.", "Measured: formation enthalpy -657 kJ/mol (298.15 K).", "Measured on PbSO3 (P21/m): volume 14.77 Å³/atom (diffraction)."], "notes_on_the_results": {"notes": ["Through its 9 O, Pb shares edges with 8 Pb and 3 S, and corners with 2 Pb and 3 S. Through its 3 O, S shares edges with 3 Pb, and corners with 3 Pb.", "Another structure of this formula, a measured one (COD 9009622) in space group P2_1/m, lies 3 meV per atom above the crystal, which counts as a tie, and has nearly the same volume.", "The relaxed crystal is itself among the listed phases, one from the Materials Project, and the Materials Project or the COD lists a sample in its space group.", "No moments survive from a start with parallel spins.", "The band gap is direct, at a point near k = (0, 0, 0.47). Here k is in the reciprocal axes of the conventional cell."]}, "run_times": {"relaxation_and_ground_state": ["r²SCAN single point, 2 runs (20 atoms): 9 s (24 k-points) and 12 s (36 k-points, spin-polarised) on 4 vCPUs (AMD EPYC).", "r²SCAN relaxation, 2 runs (20 atoms): 9 s (120 k-points, 2 steps) and 11 s (36 k-points, 8 steps) on 16 vCPUs (AMD EPYC).", "r²SCAN single point with band energies (20 atoms, 36 k-points, bands at 72 k-points): 10 s on 16 vCPUs (AMD EPYC).", "r²SCAN single point with band energies, 2 runs (20 atoms, 36 k-points): 17 s (bands at 17 k-points) and 21 s (bands at 21 k-points) on 4 vCPUs (Intel Xeon).", "r²SCAN+SOC single point with band energies, 2 runs (20 atoms, 24 k-points): 12 s (with a search for the band edges over many further k-points) and 14 s (bands at 16 k-points) on 16 vCPUs (AMD EPYC).", "Together these used 19 vCPU-minutes."]}}